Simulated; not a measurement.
{"formula": "Rb3NaTiO4", "space_group": "P2_1/c", "property": "surface energy and band edges", "of": {"face": "(1 0 -1)", "termination": "Rb, with O at 0.35 Å, O (out of RbO2) at 0.57 Å, Ti at 1.53 Å, RbO at 2.49 Å, RbO (out of RbO2) at 2.63 Å and Na at 3.66 Å beneath it as cut"}, "method": {"name": "r²SCAN on a slab", "program": "dft"}, "notes": ["The cut isn't flat, but goes round some atoms.", "The cut breaks 23.5 Rb–O (2.79 to 3.08 Å) and 2.6 Na–O (2.31 Å) bonds per nm², for the two new faces together.", "The slab is bare and stoichiometric. A learned potential (PET-OMat) chose its cut and starting positions, from which r²SCAN relaxed it, with its middle held.", "The remaining notes are on the crystal's structure and ground state.", "In a wide-gap oxide of Ti, V, Nb, Ta, Mo or W, the gap in r²SCAN is typically 0 to 15% below the measured edge of absorption, by our tests."], "caution": "Some of these results are doubtful; see the notes after them.", "values": {"surface_energy_J_per_m2": null, "ionisation_energy_eV": null, "electron_affinity_eV": null}, "structure": {"cell": {"a": 10.734, "b": 6.391, "c": 10.872, "beta": 112.67}, "sites": [["Rb", "4e", 0.0359, 0.1552, 0.168], ["Rb", "4e", 0.3187, 0.6227, 0.8921], ["Rb", "4e", 0.4587, 0.1188, 0.8121], ["Na", "4e", 0.1273, 0.6114, 0.1079], ["Ti", "4e", 0.241, 0.137, 0.9846], ["O", "4e", 0.1117, 0.1596, 0.4601], ["O", "4e", 0.2088, 0.0232, 0.8212], ["O", "4e", 0.2326, 0.5732, 0.5968], ["O", "4e", 0.4098, 0.249, 0.546]], "relaxed_in": "r²SCAN", "starting_structure": "a calculated one from the Materials Project", "slab": {"atoms": 72, "thickness_A": 18.0, "surface_cell": {"a": 6.39, "b": 11.98, "gamma": 90.0}}}, "ground_state": {"method": "r²SCAN", "program": "dft", "energy_above_hull_meV_per_atom": 0, "magnetic_order": "none"}, "notes_on_the_results": {"notes": ["More than 3.5 Å below the face, neighbouring atoms move 0.6 Å against each other as the slab relaxes, so it may no longer be a piece of this crystal. So its figures are unreliable, and none is given as a value."], "on_the_method": {"known_error": "None applies, since it gives no value."}}, "run_times": {"this_property": ["The learned potential PET-OMat, first guess at the structure, which DFT may not use (36 atoms): 9 s on 4 vCPUs (AMD EPYC).", "The learned potential PET-OMat, screening and relaxations of candidate slabs, 4 runs: from 2.1 min (at most 128 atoms, 1 face) to 12 min (at most 128 atoms, 13 faces) on 16 vCPUs, summing to 26 min.", "r²SCAN relaxation in a fixed cell, 9 runs (6 k-points, cell with vacuum): from 24 s (72 atoms, 6 steps) to 78 s (72 atoms, 7 steps) on 16 vCPUs, summing to 7.0 min.", "r²SCAN single point, 16 runs: from 7 s (36 atoms, 24 k-points) to 77 s (108 atoms, 8 k-points, cell with vacuum) on 16 vCPUs, summing to 8.4 min.", "r²SCAN single point with band energies, 4 runs (108 atoms, 8 k-points, cell with vacuum): from 77 s (bands at 14 k-points) to 1.8 min (bands at 17 k-points) on 16 vCPUs (AMD EPYC), summing to 6.1 min.", "r²SCAN single point with band energies, 2 runs (36 atoms, 12 k-points, bands at 1 k-point): 26 to 41 s each on 4 vCPUs (Intel Xeon).", "HSE06 single point with band energies (36 atoms, 12 k-points, bands at 1 k-point): 69 s on 32 vCPUs (Intel Xeon).", "HSE06 single point, 4 runs (72 atoms, 4 k-points, cell with vacuum): 73 s to 5.8 min each on 16 vCPUs, summing to 10 min.", "Together these used 16 vCPU-hours.", "These runs were for 5 cuts of its faces together."]}}